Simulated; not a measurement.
{"formula": "Li4BiRhO6", "space_group": "C2", "property": "lattice thermal conductivity", "of": {"temperature_K": 600}, "method": {"name": "the phonons' Boltzmann equation with three-phonon, four-phonon and isotope scattering, and wave-like tunnelling between branches, on forces from r²SCAN", "program": "The DFT code, phono3py 4.13 and FourPhonon 1.3, with our own scripts for the force constants", "known_error": "In our tests near 300 K, some in PBEsol, crystals that were too anharmonic for this method or had imaginary modes came out at 0.3 to 4 times the measured value."}, "notes": ["The crystal is taken as perfectly ordered, and any mixing of its elements on one kind of site, as in a solid solution, would usually lower the conductivity, and greatly if their masses differ widely.", "An element's sites are numbered in the order in which the structure lists them.", "Wavevectors q are in the reciprocal axes of the conventional cell.", "The vibrations are calculated without spin–orbit coupling, which can shift them with such heavy atoms.", "The remaining notes are on the crystal's structure and ground state.", "In our tests on compounds of Rh, Ir, Pd, Pt or Au with oxygen or a halogen, the gap in r²SCAN was typically 30 to 50% narrower than HSE06's, which may itself be too wide."], "caution": "Some of these results are doubtful; see the notes after them.", "structure": {"cell": {"a": 5.289, "b": 9.312, "c": 5.121, "beta": 108.4}, "sites": [["Li", "2a", 0, 0, 0], ["Li", "2a", 0, 0.2966, 0], ["Li", "2a", 0, 0.6169, 0], ["Li", "2b", 0, 0.4689, 0.5], ["Bi", "2b", 0, 0.8036, 0.5], ["Rh", "2b", 0, 0.1349, 0.5], ["O", "4c", 0.2283, 0.9755, 0.7393], ["O", "4c", 0.2329, 0.2898, 0.7342], ["O", "4c", 0.245, 0.1391, 0.2631]], "relaxed_in": "r²SCAN", "starting_structure": "a calculated one from the Open Quantum Materials Database"}, "values": {"conductivity_W_per_m_K": null}, "ground_state": {"method": "r²SCAN", "program": "dft", "energy_above_hull_meV_per_atom": 0, "magnetic_order": "none"}, "notes_on_the_results": {"notes": ["The conductivity isn't settled, since at 600 K the calculated widths of its phonons are on average 23.5% of their frequencies, counting none as over 100%, and we trust this perturbation theory only up to 8%. Without four-phonon scattering, whose calculated rates are unsure once they are so high, the mean width would be 11.6%. The fitted force constants give no imaginary phonon.", "The solution itself came to 1.47 W/(m K), as a mean over directions. That and the figures below may be far off, and count as no values. In our tests, crystals that were too anharmonic mostly came out at 0.4 to 0.9 times their measured conductivities, but CuI at 4 times. The force constants were fitted to the forces in 142 randomly displaced supercells, with Born charges found by perturbation theory with r²SCAN.", "By direction, the solution came to 1.61 W/(m K) along a, 1.55 along b and 1.31 along c, and its principal values are 1.26, 1.55 and 1.61. The lowest lies 5° from the normal to a and b.", "The heat capacity is 3.90 MJ/(m³ K). In displacements as large as classical thermal motion's, the cubic forces are 23% of the harmonic ones. The strongest bonds set that figure, which says little of a loosely held atom. Over all the modes, most of which carry little heat, the phonons' widths are on average 23.5% of their frequencies, and would be 11.6% without four-phonon scattering. Four-phonon collisions make 25% of the scattering of those that carry the heat.", "Half of the heat is carried by phonons below 51 cm⁻¹, and nine tenths below 143, in a spectrum that reaches 637. Half is carried by free paths of over 8.2 nm, in modes that hold 0.31% of the heat capacity. Half is carried by phonons that are faster than 3.2 km/s, and half by those that live longer than 2.2 ps. These medians follow whichever modes still carry the heat, so more scattering can raise them.", "By frequency, in steps of 50 cm⁻¹ from zero, the shares of the heat are 47, 40, 4, 1, 1, 1, 1, 1, 1 and 1%, with 4% above 500. By branch, counted from the lowest at each wavevector, the first 6 carry 19, 42, 28, 1, 1 and 0%, and the other 30 together 9%.", "These are the 8 modes with the largest shares of the heat on this mesh of 810 wavevectors, each with its number of equivalent wavevectors, its frequency, speed and lifetime, and their joint share: branch 2 at q = (0, 1/5, 0), ×2, 24 cm⁻¹, 3.3 km/s, 18 ps, 4.2%; branch 2 at q = (1/9, 0, −1/9), ×2, 31 cm⁻¹, 3.3 km/s, 16 ps, 3.7%; branch 2 at q = (1/9, 1/5, 0), ×4, 35 cm⁻¹, 3.3 km/s, 9.0 ps, 3.5%; branch 2 at q = (0, 1/5, 1/9), ×4, 34 cm⁻¹, 3.2 km/s, 8.8 ps, 3.4%; branch 3 at q = (0, 0, 1/9), ×2, 39 cm⁻¹, 4.9 km/s, 6.2 ps, 3.2%; branch 3 at q = (1/9, 0, 0), ×2, 43 cm⁻¹, 5.7 km/s, 4.6 ps, 3.1%; branch 3 at q = (0, 1/5, 0), ×2, 38 cm⁻¹, 5.2 km/s, 5.1 ps, 3.0%; branch 3 at q = (1/9, 1/5, 0), ×4, 54 cm⁻¹, 5.3 km/s, 2.3 ps, 2.3%. The modes nearest Γ also stand for the longer waves that the mesh misses, so their shares, and those of the lowest frequencies, depend on the mesh. The four-phonon rates are sampled at random, so the lifetime and share of a mode that is scattered mostly that way can be far off.", "It would be 19% higher without four-phonon scattering, the same with one isotope of each element, and the same by relaxation times, which treat every collision as resisting the flow. Tunnelling between modes gives 51% of it, or 0.75 W/(m K), which is left out of the shares of the heat above. Our own correction for the longest sound waves, which phono3py's mesh samples poorly, gives 9% of the conductivity. In grains of 100 nm, whose walls scatter every phonon, it is 1.38 W/(m K), or 94% as much. That includes 0.75 W/(m K) of tunnelling, which was calculated again with the walls' scattering added to the modes' widths. Of the heat in those grains, tunnelling aside, half is carried below 54 cm⁻¹ and nine tenths below 200, and the lowest three branches carry 87%. With tunnelling, the conductivity within such a grain is 1.51 W/(m K) along a, 1.45 along b and 1.21 along c. Tunnelling isn't calculated again for the mean values without four-phonon scattering and with one isotope of each element, but is held at 0.75 W/(m K).", "By the fitted force constants, the lowest optical mode at Γ is 120 cm⁻¹, with 37% of its kinetic energy on Bi, 34% on Rh and 23% on O (14% on O2); and the lowest mode of the waves that double the cell, at q = (0, 0, 1/2), is 54 cm⁻¹, moving the atoms mostly along a, with 54% of its kinetic energy on Bi, 23% on Rh and 20% on O. A mode can be low because its atoms are heavy, so these shares needn't show which atom is held most loosely.", "At 600 K its phonons are strongly damped. Heat then also shifts their frequencies, which is left out, and can change the value by a third or more.", "A separate calculation of its harmonic spectrum, by frozen waves, found no imaginary mode at its own wavevectors."]}, "run_times": {"this_property": ["Drawing of randomly displaced supercells: 2 s on 4 vCPUs (AMD EPYC).", "r²SCAN single point, 72 runs: from 5 s (60 atoms, 12 k-points) to 31 s (60 atoms, 36 k-points) on 16 vCPUs, summing to 15 min.", "r²SCAN single point, 74 runs: from 15 s (36 atoms, 12 k-points) to 43 s (48 atoms, 12 k-points) on 4 vCPUs (Intel Xeon), summing to 36 min.", "r²SCAN DFPT permittivity and Born charges with their ground state (12 atoms, 192 k-points, further k-points of its own for the field's response): 23 s on 16 vCPUs (Intel Xeon).", "phono3py and FourPhonon, phonon Boltzmann transport with three-phonon scattering and randomly sampled four-phonon processes, after a fit of force constants to given forces (12 atoms, 810 three-phonon q-points): 8.6 min on 16 vCPUs (Intel Xeon).", "Together these used 8.7 vCPU-hours."]}}